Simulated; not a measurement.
{"formula": "BaPd2S3", "space_group": "P4_12_12", "property": "band gap under pressure", "method": {"name": "r²SCAN, from cells of slightly less and more volume with the shape and atoms relaxed, at 0 K", "program": "dft", "known_error": "In our tests of r²SCAN on nine mostly stiff crystals without moments, the gap's dE/d ln V was on average 1.0 eV from the measured one and its dE/dP 7 meV per GPa, though a soft crystal's error per GPa can be many times that."}, "caution": "Some of these results are doubtful; see the notes after them.", "values": {"gap_slope_with_pressure_meV_per_GPa": 35.8, "gap_slope_with_log_volume_eV": -2.05, "least_direct_gap_slope_with_log_volume_eV": -2.97, "hydrostatic_bulk_modulus_GPa": 57.4}, "structure": {"cell": {"a": 6.755, "c": 12.56}, "sites": [["Ba", "4a", 0.1928, 0.1928, 0], ["Pd", "8b", 0.0024, 0.2507, 0.3747], ["S", "4a", 0.7485, 0.7485, 0], ["S", "8b", 0.1826, 0.2527, 0.7499]], "relaxed_in": "r²SCAN", "starting_structure": "a guess, made by putting other elements into another crystal's structure, and relaxing or resizing it with learned potentials"}, "ground_state": {"method": "r²SCAN", "program": "dft", "energy_above_hull_meV_per_atom": 18, "band_gap_eV": 0.89, "magnetic_order": "none"}, "notes_on_the_results": {"notes": ["With 2% less and more volume (steps of 0.02 in ln V), and the shape and atoms relaxed, the pressure changes by +1.20 and −1.09 GPa, which is a bulk modulus of 57.4 GPa. Each 1% of volume changes a by 0.43% and c by 0.15%.", "The r²SCAN gap changes by +40 meV when squeezed and by −42 meV when stretched, so dE/d ln V is −2.05 eV and dE/dP is 35.8 meV per GPa.", "The least direct gap changes by +55 meV when squeezed and by −63 meV when stretched, so its dE/d ln V is −2.97 eV and its dE/dP is 51.8 meV per GPa.", "In this method a strain lowers the structure's energy, so it is mechanically unstable, and these results are for it with its symmetry kept.", "The remaining notes are on the crystal's structure and ground state.", "At its size, the gap in r²SCAN is typically 20 to 40% too narrow, by our tests, and can be under half the real one."]}, "run_times": {"this_property": ["r²SCAN relaxation in a fixed cell, 5 runs (24 atoms, 64 k-points): from 19 s (3 steps) to 41 s (5 steps) on 16 vCPUs (AMD EPYC), summing to 2.2 min.", "r²SCAN single point with band energies, 3 runs (24 atoms, 64 k-points, bands at 24 k-points): 19 to 23 s each on 16 vCPUs (AMD EPYC), summing to 62 s.", "Together these used 52 vCPU-minutes."]}}